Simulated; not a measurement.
{"formula": "Ba3Fe2Ta6O21", "space_group": "C2/c", "property": "orbital make-up of the electronic states", "method": {"name": "r²SCAN+U (U = 2.5 eV on Fe), with Löwdin's projections of the states", "program": "our DFT code", "known_error": "In our tests on eleven compounds of Cr to Ni, VASP's U, which acts on other orbitals than our DFT code's, gave the d states 1 to 9 points more of the valence edge, in one made the lowest empty state another band's, and moved the d states' centre up by up to 0.4 eV and the anion's p down by up to 0.6 in the five where those were compared, while another choice of orbitals often changes a share by 10 to 60% of itself."}, "notes": ["Our DFT code projects the states on free atoms' orbitals, made orthogonal by Löwdin's method, and our own script averages over energy, so counts and shares are approximate.", "A shell's centre is the mean energy of the middle 80% of its filled states, over all its element's atoms, and its marks are the means around their 10% and 90% points. Its count includes its share of the bonds, so a formally empty shell has one too.", "What a shell has below the lowest energy that is counted, as in the 2s bands of N, O and F, is left out, so its count can be short.", "Energies are from the valence-band top, and states are counted down to −12 eV, or −17 for Ba 5p. A shell may have gaps between its marks, so its centre is a mean and needn't be a level. Weight in a distant band can pull a mark far out, and the centre too.", "The U lowers the filled states of the shell that it acts on and raises the empty ones, so these figures depend on its size.", "The shares of the highest filled and the lowest empty state are means over any states that are degenerate with them. Those within 0.3 eV can differ, since a flatter band nearby can outweigh that state.", "The rest of the states lies in shells that aren't named, such as most elements' outer s, or in no orbital, as between the atoms. Most metals' empty p shells aren't projected on, so their neighbours' counts and shares take in part of that weight.", "The empty d shell of Ba is projected on for the shares, and not for the counts.", "The d shell of Ba is wide enough to take in part of the neighbours' states, so its weight in the filled states can be too high.", "These states are calculated without spin–orbit coupling, which would split Ba 5p and Ta 5d.", "The remaining notes are on the crystal's structure and ground state.", "In our tests on oxides, the gap in r²SCAN with a U missed measured ones by 0.5 eV on average, and was about as often too wide as too narrow.", "r²SCAN+U can choose the wrong magnetic order, or give one to a crystal that really has none."], "structure": {"cell": {"a": 15.875, "b": 9.107, "c": 11.958, "beta": 90.17}, "sites": [["Ba", "4e", 0, 0.1022, 0.25], ["Ba", "8f", 0.2083, 0.3035, 0.7502], ["Fe", "8f", 0.1236, 0.3776, 0.4075], ["Ta", "8f", 0.0019, 0.2549, 0.9072], ["Ta", "8f", 0.1224, 0.3794, 0.0965], ["Ta", "8f", 0.1697, 0.0099, 0.5009], ["O", "4e", 0, 0.701, 0.25], ["O", "8f", 0.0019, 0.2939, 0.0722], ["O", "8f", 0.0833, 0.1016, 0.6003], ["O", "8f", 0.0836, 0.1016, 0.9], ["O", "8f", 0.0991, 0.4005, 0.5766], ["O", "8f", 0.1016, 0.3964, 0.9251], ["O", "8f", 0.1032, 0.3915, 0.2489], ["O", "8f", 0.1575, 0.1754, 0.0955], ["O", "8f", 0.157, 0.1708, 0.3997], ["O", "8f", 0.2414, 0.4288, 0.1012], ["O", "8f", 0.244, 0.4275, 0.3989]], "relaxed_in": "r²SCAN+U (U = 2.5 eV on Fe)", "starting_structure": "a calculated one from the Materials Project"}, "values": {"filled_shells": {"Ba 5p": {"electrons_per_atom": 5.9, "centre_eV": -10.7, "lower_mark_eV": -10.8, "upper_mark_eV": -10.0}, "Fe 3d": {"electrons_per_atom": 5.6, "centre_eV": -5.52, "lower_mark_eV": -6.6, "upper_mark_eV": -1.6}, "Ta 5d": {"electrons_per_atom": 2.3, "centre_eV": -3.87, "lower_mark_eV": -5.4, "upper_mark_eV": -1.9}, "O 2p": {"electrons_per_atom": 5.0, "centre_eV": -2.46, "lower_mark_eV": -4.9, "upper_mark_eV": -0.7}}, "shares_within_0.3_eV_of_the_valence_band_top_percent": {"O 2p": 84, "Fe 3d": 10, "Ta 5d": 2, "Ba 5d": 1, "the rest": 3}, "shares_within_0.3_eV_of_the_conduction_band_bottom_percent": {"Fe 3d": 83, "Ta 5d": 9, "O 2p": 7, "the rest": 1}, "shares_of_the_highest_filled_state_percent": {"O 2p": 82, "Fe 3d": 12, "Ta 5d": 3, "the rest": 3}, "shares_of_the_lowest_empty_state_percent": {"Fe 3d": 66, "Ta 5d": 25, "O 2p": 7, "the rest": 1}}, "ground_state": {"method": "r²SCAN+U", "program": "our DFT code", "energy_above_hull_meV_per_atom": 17, "magnetic_order": "antiferromagnetic"}, "notes_on_the_results": {"notes": ["The highest energy at which Ba 5p holds most of the states is −10.51 eV, and the next band begins 3.85 eV above that."]}, "run_times": {"this_property": ["Our DFT code, r²SCAN+U single point with density of states, 2 runs (64 atoms, 48 k-points, 245-point k-mesh for the density of states, spin-polarised): 20 to 22 min each on 16 vCPUs (AMD EPYC).", "Of these, the runs added for the analysis of the shells (methods run: r²SCAN+U) used 5.9 vCPU-hours.", "Of these, the runs added for the analysis of the band edges (methods run: r²SCAN+U) used 5.3 vCPU-hours.", "A calculation may also rest on runs that weren't added for it."]}}